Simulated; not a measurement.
{"formula": "Cr3NiB6", "space_group": "Amm2", "property": "electric field gradients and quadrupole couplings", "method": {"name": "r²SCAN", "program": "our DFT code", "known_error": "In our tests on 74 crystals, none a known magnet or with a U, 83 quadrupole couplings lay typically 10% from the measured ones, but small ones can be far off, and in four salts with nearly degenerate d orbitals Fe's Mössbauer splittings were mostly 1.6 to 3 times too large."}, "notes": ["The gradients are for atoms at rest. Vzz is the tensor's principal value of largest size. A coupling is the size of eQVzz/h, for the isotope's tabulated quadrupole moment Q (Stone, IAEA, INDC(NDS)-0833, 2021). A site's number counts its element's sites in the structure's order.", "The gradient at Ni is less sure than the known error says. In our repeats of gradients over 0.3 × 10²¹ V/m² that passed our other checks, our DFT code's and VASP's sizes differed by over a quarter at 17 of 48 sites of Ni and 12 of 44 of Ir, against 4% of all others.", "The gradients are those of the magnetic state, whose order, uneven filling of the orbitals or slight distortion can give a site a gradient or an asymmetry that the structure's symmetry forbids. Where it makes a site's atoms differ, the largest is given. An NQR line leaves out the hyperfine field of that order, which would split it.", "The remaining notes are on the crystal's structure and ground state.", "r²SCAN puts the magnetic metals Cr, Fe and Co too low in energy beside many of their compounds, so one that has been made can seem unstable, most of all where that element is among its competing phases.", "r²SCAN can give a metal moments that are too large, or that the real one lacks, and can choose the wrong order."], "caution": "Some of these results are doubtful; see the notes after them.", "values": {"sites": {"Cr1": {"Vzz_1e21_V_per_m2": 2.76, "asymmetry": 0.43, "isotope": "53Cr", "quadrupole_coupling_size_MHz": 10.0, "highest_NQR_line_MHz": 5.17}, "Cr2": {"Vzz_1e21_V_per_m2": 1.11, "asymmetry": 0.4, "isotope": "53Cr", "quadrupole_coupling_size_MHz": 4.02, "highest_NQR_line_MHz": 2.06}, "Cr3": {"Vzz_1e21_V_per_m2": 0.94, "asymmetry": 0.61, "isotope": "53Cr", "quadrupole_coupling_size_MHz": 3.41, "highest_NQR_line_MHz": 1.81}, "Ni": {"Vzz_1e21_V_per_m2": 3.67, "asymmetry": 0.23, "isotope": "61Ni", "quadrupole_coupling_size_MHz": 14.4, "highest_NQR_line_MHz": 7.26}, "B1": {"Vzz_1e21_V_per_m2": -0.34, "asymmetry": 0.51, "Vzz_axis": "along c (towards a neighbouring B)", "isotope": "11B", "quadrupole_coupling_size_MHz": 0.329, "highest_NQR_line_MHz": 0.171}, "B2": {"Vzz_1e21_V_per_m2": 0.54, "asymmetry": 0.11, "Vzz_axis": "along b", "isotope": "11B", "quadrupole_coupling_size_MHz": 0.525, "highest_NQR_line_MHz": 0.263}, "B3": {"Vzz_1e21_V_per_m2": 0.7, "asymmetry": 0.39, "Vzz_axis": "along b", "isotope": "11B", "quadrupole_coupling_size_MHz": 0.684, "highest_NQR_line_MHz": 0.35}, "B4": {"Vzz_1e21_V_per_m2": 0.41, "asymmetry": 0.78, "Vzz_axis": "along c", "isotope": "11B", "quadrupole_coupling_size_MHz": 0.403, "highest_NQR_line_MHz": 0.221}, "B5": {"Vzz_1e21_V_per_m2": 0.56, "asymmetry": 0.29, "Vzz_axis": "along b", "isotope": "11B", "quadrupole_coupling_size_MHz": 0.546, "highest_NQR_line_MHz": 0.277}, "B6": {"Vzz_1e21_V_per_m2": 0.43, "asymmetry": 0.13, "Vzz_axis": "along b", "isotope": "11B", "quadrupole_coupling_size_MHz": 0.418, "highest_NQR_line_MHz": 0.21}}}, "structure": {"cell": {"a": 2.933, "b": 3.071, "c": 17.646}, "sites": [["Cr", "2a", 0, 0, 0], ["Cr", "2a", 0, 0, 0.2768], ["Cr", "2b", 0.5, 0, 0.132], ["Ni", "2b", 0.5, 0, 0.4072], ["B", "2a", 0, 0, 0.5832], ["B", "2a", 0, 0, 0.68], ["B", "2a", 0, 0, 0.8795], ["B", "2b", 0.5, 0, 0.5292], ["B", "2b", 0.5, 0, 0.7292], ["B", "2b", 0.5, 0, 0.8262]], "relaxed_in": "r²SCAN", "starting_structure": "a calculated one from the Materials Project"}, "ground_state": {"method": "r²SCAN", "program": "our DFT code", "energy_above_hull_meV_per_atom": 22, "magnetic_order": "antiferromagnetic", "kind_of_order_is_decided_in_this_method": false}, "notes_on_the_results": {"notes": ["By Löwdin's projections, B2's p orbital along the axis of Vzz holds 0.89 electrons, and the two across it 0.88 each on average; B3's p orbital along the axis of Vzz holds 0.89 electrons, and the two across it 0.91 each on average; B5's p orbital along the axis of Vzz holds 0.89 electrons, and the two across it 0.88 each on average. These counts move charge from anions to cations, so they compare only between sites with like neighbours, and to about 0.03 electron. In our tests an imbalance of under 0.2 electron followed the gradient poorly.", "At Cr1, Cr2, Cr3 and Ni, a coarser mesh of k-points may change the gradient by up to a quarter, or by 0.04 × 10²¹ V/m² where it is small.", "The remaining notes are on the crystal's structure and ground state.", "The magnetic order is undecided, since the lowest states are too close to rank with confidence.", "In its magnetic order, a distortion shifts atoms by up to 0.01 Å, which is averaged out in the structure that is given."]}, "run_times": {"this_property": ["Our DFT code, r²SCAN single point with electric field gradients, 2 runs (20 atoms, spin-polarised): 2.4 min (640 k-points) and 6.5 min (1,617 k-points) on 16 vCPUs (AMD EPYC).", "Our DFT code, r²SCAN single point (20 atoms, 800 k-points, spin-polarised): 4.1 min on 16 vCPUs (AMD EPYC).", "Together these used 3.5 vCPU-hours."]}}